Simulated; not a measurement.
{"formula": "Ca6SnO8", "space_group": "Fm-3m", "property": "relaxed structure and formation energy", "method": {"name": "r²SCAN", "program": "dft", "known_error": "On oxides and halides in our tests, it missed measured formation enthalpies by 0.07 eV per atom and volumes by 1% on average. Its competing phases and elements may have used any of our builds. Put on one zero, their energies agreed within 0.13 meV per atom in nine of ten, but about one magnetic run in fifty ended in another state."}, "notes": ["A learned potential took the relaxation's first steps, and DFT finished it. No distortion of lower symmetry was looked for, except any that an order of spins or orbitals brings, so the crystal may be unstable against one.", "The values with spin–orbit coupling rest on a further run, with no atom moved. All the others leave it out.", "The hull is built from a list of measured and predicted phases of these elements, in the same method. Most of those were relaxed by a learned potential and then loosely by DFT, which in a few left the potential's cell as it was.", "A label such as O1 counts that element's sites, in the structure's order.", "The formation energy is relative to fcc Ca, grey Sn and O₂ molecules.", "Our list of phases has no other structure of this formula, so none was compared.", "The gap in r²SCAN is typically 20 to 30% too narrow, by our tests."], "structure": {"cell": {"a": 9.521}, "sites": [["Ca", "24d", 0, 0.25, 0.25], ["Sn", "4a", 0, 0, 0], ["O", "8c", 0.25, 0.25, 0.25], ["O", "24e", 0.2208, 0, 0]], "relaxed_in": "r²SCAN", "before_relaxation": {"source": "a calculated one, made by putting other elements into a structure from the Materials Project or the Crystallography Open Database and relaxing it with the learned potential PET-OMat", "space_group": "Fm-3m", "cell": {"a": 9.614}, "sites": [["Ca", "24d", 0, 0.25, 0.25], ["Sn", "4a", 0, 0, 0], ["O", "8c", 0.25, 0.25, 0.25], ["O", "24e", 0.222, 0, 0]]}}, "values": {"formation_energy_eV_per_atom": -2.977, "energy_above_hull_meV_per_atom": 14, "cohesive_energy_eV_per_atom": 5.54, "band_gap_eV": 3.89, "gap_is_direct": true, "least_direct_gap_eV": 3.89, "density_g_per_cm3": 3.75, "volume_Å3_per_atom": 14.39, "magnetic_order": "none", "formation_energy_with_spin_orbit_eV_per_atom": -2.976, "band_gap_with_spin_orbit_eV": 3.88, "least_direct_gap_with_spin_orbit_eV": 3.88, "dimensions_of_bonding": 3, "is_polar": false, "nearest_neighbours_Å": {"Sn–O": 2.1, "Ca–O": 2.38}, "neighbours": {"Ca": "6 O (2 at 2.38 and 4 at 2.40 Å) [CaO₆ octahedron, angles 77 to 103°]", "Sn": "6 O at 2.10 Å [SnO₆ octahedron]", "O1": "6 Ca at 2.38 Å", "O2": "1 Sn at 2.10 Å and 4 Ca at 2.40 Å"}, "shortest_distances_of_other_pairs_Å": {"Ca–Ca": 3.37, "Ca–Sn": 3.37}, "lowest_mixture_of_other_formulas": [{"formula": "CaO", "space_group": "Fm-3m", "share_of_atoms": 0.533, "formation_energy_eV_per_atom": -3.219, "structure_is_from": "the Materials Project"}, {"formula": "Ca2SnO4", "space_group": "Pbam", "share_of_atoms": 0.467, "formation_energy_eV_per_atom": -2.732, "structure_is_from": "the Materials Project"}], "energy_above_that_mixture_meV_per_atom": 14}, "notes_on_the_results": {"notes": ["Through its 6 O, Ca shares edges with 8 Ca and 2 Sn, and corners with 6 Ca (Ca–O–Ca 167 to 180°). Through its 6 O, Sn shares edges with 12 Ca.", "The relaxed crystal is itself among the listed phases, one from Alexandria.", "No moments survive from a start with parallel spins.", "The band gap is direct, at Γ."]}, "run_times": {"relaxation_and_ground_state": ["The learned potential PET-MAD, first guess at the structure, which DFT may not use (15 atoms): 12 s on 4 vCPUs (Intel Xeon).", "r²SCAN single point, 3 runs (15 atoms): from 5 s (3×3×3 k-mesh) to 15 s (4×4×4 k-mesh, spin-polarised) on 4 vCPUs (Intel Xeon), summing to 30 s.", "r²SCAN relaxation (15 atoms, 4×4×4 k-mesh, 4 steps): 10 s on 4 vCPUs (Intel Xeon).", "r²SCAN single point with band energies, 2 runs (15 atoms, 4×4×4 k-mesh): 7 s (bands at 2 k-points) and 10 s (bands at 20 k-points) on 4 vCPUs (Intel Xeon).", "r²SCAN+SOC single point with band energies (15 atoms, 3×3×3 k-mesh, bands at 6 k-points): 12 s on 4 vCPUs (Intel Xeon).", "Together these used 5.4 vCPU-minutes."]}}